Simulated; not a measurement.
{"formula": "CuInSeS", "space_group": "I2_12_12_1", "property": "vacancy", "of": {"defect": "In vacancy", "ends_as": "Cu on In's site beside a vacancy of Cu", "charge": 0}, "method": {"name": "r²SCAN supercell, relaxed in a fixed cell", "program": "dft", "known_error": "In 25 pure metals the vacancy's energy was 0.3 eV from the measured one on average and up to 1.1 eV off, and five vacancies other than O's in compounds with a gap were 0.2 to 1.1 eV too low; no alloy or metallic compound was checked, and of magnetic compounds only two oxides, whose O vacancies were 0.3 and 0.9 eV too high."}, "notes": ["It is in a supercell of 64 atoms that repeats every 11.3 Å.", "In the compound the chemical potential of In is at most its element's, and wherever it is lower, the vacancy costs less by as much.", "This functional tends to spread holes that may really be localised, with a distortion and a deep level, and no starting structure was made to localise a single one.", "Only the neutral defect was calculated, though in a crystal with a gap a charged one may cost less.", "The remaining notes are on the crystal's structure and ground state.", "r²SCAN puts Cu's and Ag's filled d levels too high, so such a compound's gap is typically 0.6 to 1.1 eV too narrow, and can close."], "caution": "Some of these results are doubtful; see the notes after them.", "structure": {"cell": {"a": 5.654, "b": 5.663, "c": 11.411}, "sites": [["Cu", "4c", 0, 0.25, 0.1399], ["In", "4c", 0, 0.25, 0.6274], ["Se", "4b", 0.25, 0.464, 0], ["S", "4a", 0.2276, 0, 0.25]], "relaxed_in": "r²SCAN", "starting_structure": "a calculated one from the Materials Project"}, "values": {"formation_energy_with_its_atom_put_in_its_element_eV": 1.98, "the_same_with_no_atom_moved_eV": 3.3, "element_as": "tetragonal In (space group I4/mmm)", "change_of_net_moment_muB": null}, "ground_state": {"method": "r²SCAN", "program": "dft", "energy_above_hull_meV_per_atom": 5, "magnetic_order": "none"}, "notes_on_the_results": {"notes": ["Relaxing moves the nearest atoms: 2 S by 0.16 Å inwards on average; 2 Se by 0.22 Å inwards. One Cu atom moves into the empty site and leaves its own, so the defect is an antisite beside a vacancy of Cu. The distances that shorten by 0.4 Å or more, to under 3.6 Å, are 1 Cu–Se from 6.12 to 2.44 Å, 1 Cu–Se from 4.64 to 2.46 Å and 1 Cu–S from 4.76 to 2.32 Å.", "It has a moment of 0.73 μB. This cell's electrons don't divide between the spins in whole numbers, as a lone defect's would, so its moment is unsure. The crystal's gap in r²SCAN is 0.20 eV, and the vacancy leaves 3.0 holes in the valence band or near it. Electrons or holes crowd the band of so small a cell, and an estimate of that, 0.30 eV, has been taken off the energy. Even so, the vacancy's energy can lie 0.5 eV from a lone one's.", "A learned potential (PET-OMat) gave DFT its first guess, and found no other low minimum by pushing the atoms around this vacancy. Six further starting structures for DFT had a new bond between two of the vacancy's anions, or one anion moved into the empty site. Those gave no clearly lower form. The potential also relaxed nearby atoms of other elements into the empty site. Only its lowest result was a further starting structure for DFT, with one Cu moved in from 3.9 Å away. That led to the lowest form. No run began with a new bond between the anions around the site that the Cu left, which might lower the form with the moved Cu. A form with the site still empty could persist behind a barrier, which wasn't calculated. Such a search can miss a still lower form. Also relaxed: the same site from its first guess, 0.70 eV higher (its largest move is Se's 0.27 Å); the same site from a starting structure with bonded anions, 1.29 eV higher (its largest move is Se's 0.88 Å and its shortest new contact is Se–Se at 2.55 Å). Part of that comparison is only on the relaxation's coarser k-points."]}, "run_times": {"this_property": ["The learned potential PET-OMat, relaxations of a supercell with a vacancy (63 atoms, 1 defect position): 60 s on 16 vCPUs (AMD EPYC).", "r²SCAN relaxation in a fixed cell, 7 runs (63 atoms, 6 k-points): from 59 s (6 steps) to 1.9 min (16 steps) on 16 vCPUs (Intel Xeon), summing to 11 min.", "r²SCAN single point, 16 runs (63 atoms): from 32 s (6 k-points) to 5.1 min (36 k-points) on 16 vCPUs, summing to 31 min.", "r²SCAN single point, 2 runs (8 atoms): 21 s (48 k-points) and 47 s (288 k-points) on 4 vCPUs (Intel Xeon).", "r²SCAN relaxation in a fixed cell, 2 runs (6 k-points): 2.2 min (63 atoms, 4 steps) and 6.1 min (64 atoms, 5 steps) on 4 vCPUs (Intel Xeon).", "r²SCAN relaxation in a fixed cell (63 atoms, 6 k-points, spin-polarised, 2 steps): 98 s on 16 vCPUs (Intel Xeon).", "r²SCAN single point, 5 runs (63 atoms, 6 k-points, spin-polarised): 3.3 to 7.8 min each on 4 vCPUs (Intel Xeon), summing to 26 min.", "r²SCAN single point (63 atoms, 36 k-points, spin-polarised): 4.2 min on 16 vCPUs (Intel Xeon).", "Together these used 15 vCPU-hours.", "Its runs, timed or not, include those on the perfect crystal, but not any shared ones behind its element's energy.", "Besides those, the learned potential PET-OMat, relaxations with an atom of another element moved into the empty site: 7 min on 16 vCPUs (AMD EPYC), for 64 vacancies at once."]}}